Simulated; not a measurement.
{"series": "Ions by the loss of Br from SiBr2X, in the gas", "what_changes": "the ligand X", "about": "These values are gathered from the members' own records, and the series may have further members that aren't given here. A pair of members is compared in the methods that have both. The methods disagree on it if two put it in opposite orders, each by more than any stated margin, and it's otherwise too close to tell if one is within that margin. Signs are counted likewise. A percentage is null where the mean size is within the margin. Agreement between methods doesn't show that they're right.", "quantities": [{"quantity": "the threshold at 0 K of dissociative attachment, with the electron on what is lost, in eV", "methods_and_checks": ["A threshold is the least energy that an electron has to bring for the parts at rest, with no barrier or resonance calculated, and a negative one means that the step gives out energy. Single points in PySCF, in a triple-zeta basis with diffuse functions (quadruple zeta for CCSD(T)), on ωB97X-D3(BJ) structures, with a shared spin–orbit shift and, unless the value is vertical, zero-point energy. A member may never have been made. Each ion has the lowest form that any start reached. Other isomers weren't searched for, and may lie lower. Thresholds of attachment aren't checked against measurements."], "members": [{"member": "e⁻ + SiHBr2 → SiHBr + Br⁻ (X = H)", "ωB97M-V": -0.76, "PBE0-D3(BJ)": -0.42, "r²SCAN-D4": -0.33, "B2GP-PLYP-D3(BJ)": -0.55, "CCSD(T)": -0.7}, {"member": "e⁻ + SiMeBr2 → SiMeBr + Br⁻ (X = Me)", "ωB97M-V": -0.75, "PBE0-D3(BJ)": -0.4, "r²SCAN-D4": -0.33, "B2GP-PLYP-D3(BJ)": -0.54, "CCSD(T)": -0.68}, {"member": "e⁻ + SiFBr2 → SiFBr + Br⁻ (X = F)", "ωB97M-V": -1.37, "PBE0-D3(BJ)": -1.0, "r²SCAN-D4": -0.9, "B2GP-PLYP-D3(BJ)": -1.14, "CCSD(T)": -1.26}, {"member": "e⁻ + SiClBr2 → SiClBr + Br⁻ (X = Cl)", "ωB97M-V": -1.26, "PBE0-D3(BJ)": -0.92, "r²SCAN-D4": -0.85, "B2GP-PLYP-D3(BJ)": -1.05, "CCSD(T)": -1.17}, {"member": "e⁻ + SiBr3 → SiBr2 + Br⁻ (X = Br)", "ωB97M-V": -1.24, "PBE0-D3(BJ)": -0.9, "r²SCAN-D4": -0.84, "B2GP-PLYP-D3(BJ)": -1.03, "CCSD(T)": -1.16}, {"member": "e⁻ + SiBr2I → SiBrI + Br⁻ (X = I)", "ωB97M-V": -1.17, "PBE0-D3(BJ)": -0.85, "r²SCAN-D4": -0.8, "B2GP-PLYP-D3(BJ)": -0.97, "CCSD(T)": -1.1}], "agreement": {"margin": 0.05, "all methods": {"on_each_member's_sign": {"agree": 6, "disagree": 0}, "on_each_pair's_order": {"agree": 10, "disagree": 0, "too_close_to_tell": 5}}, "PBE0-D3(BJ) against ωB97M-V": {"on_each_member's_sign": {"agree": 6, "disagree": 0}, "on_each_pair's_order": {"agree": 12, "disagree": 0, "too_close_to_tell": 3}, "mean_difference": 0.343, "mean_absolute_difference_as_percent_of_the_mean_size": 31.5, "mean_absolute_difference_in_changes_between_members_as_percent_of_their_mean_size": 6.0}, "r²SCAN-D4 against ωB97M-V": {"on_each_member's_sign": {"agree": 6, "disagree": 0}, "on_each_pair's_order": {"agree": 10, "disagree": 0, "too_close_to_tell": 5}, "mean_difference": 0.417, "mean_absolute_difference_as_percent_of_the_mean_size": 38.2, "mean_absolute_difference_in_changes_between_members_as_percent_of_their_mean_size": 12.8}, "B2GP-PLYP-D3(BJ) against ωB97M-V": {"on_each_member's_sign": {"agree": 6, "disagree": 0}, "on_each_pair's_order": {"agree": 13, "disagree": 0, "too_close_to_tell": 2}, "mean_difference": 0.212, "mean_absolute_difference_as_percent_of_the_mean_size": 19.4, "mean_absolute_difference_in_changes_between_members_as_percent_of_their_mean_size": 3.2}, "CCSD(T) against ωB97M-V": {"on_each_member's_sign": {"agree": 6, "disagree": 0}, "on_each_pair's_order": {"agree": 13, "disagree": 0, "too_close_to_tell": 2}, "mean_difference": 0.08, "mean_absolute_difference_as_percent_of_the_mean_size": 7.3, "mean_absolute_difference_in_changes_between_members_as_percent_of_their_mean_size": 6.9}}}, {"quantity": "the threshold at 0 K of dissociative ionisation, in eV", "methods_and_checks": ["A threshold is the least energy that an electron has to bring for the parts at rest, with no barrier or resonance calculated, and a negative one means that the step gives out energy. Single points in PySCF, in a triple-zeta basis with diffuse functions (quadruple zeta for CCSD(T)), on ωB97X-D3(BJ) structures, with a shared spin–orbit shift and, unless the value is vertical, zero-point energy. A member may never have been made. Each ion has the lowest form that any start reached. Other isomers weren't searched for, and may lie lower. The check that follows covers only the members that are marked as within it. On 16 measured thresholds of dissociative ionisation (of halomethanes, three hydrides and three carbonyls), ωB97M-V is off by a mean of 0.25 eV (2.1%), which passes the limit of 3% that was set beforehand, as do its trends."], "members": [{"member": "e⁻ + SiHBr2 → SiHBr⁺ + Br + 2 e⁻ (X = H)", "ωB97M-V": 11.48, "PBE0-D3(BJ)": 11.71, "r²SCAN-D4": 11.76, "B2GP-PLYP-D3(BJ)": 11.56, "CCSD(T)": 11.59}, {"member": "e⁻ + SiMeBr2 → SiMeBr⁺ + Br + 2 e⁻ (X = Me)", "ωB97M-V": 10.95, "PBE0-D3(BJ)": 11.16, "r²SCAN-D4": 11.19, "B2GP-PLYP-D3(BJ)": 11.05, "CCSD(T)": 11.1}, {"member": "e⁻ + SiFBr2 → SiFBr⁺ + Br + 2 e⁻ (X = F)", "ωB97M-V": 11.75, "PBE0-D3(BJ)": 11.98, "r²SCAN-D4": 12.02, "B2GP-PLYP-D3(BJ)": 11.84, "CCSD(T)": 11.87}, {"member": "e⁻ + SiClBr2 → SiClBr⁺ + Br + 2 e⁻ (X = Cl)", "ωB97M-V": 11.41, "PBE0-D3(BJ)": 11.62, "r²SCAN-D4": 11.64, "B2GP-PLYP-D3(BJ)": 11.5, "CCSD(T)": 11.52}, {"member": "e⁻ + SiBr3 → SiBr2⁺ + Br + 2 e⁻ (X = Br)", "ωB97M-V": 11.27, "PBE0-D3(BJ)": 11.47, "r²SCAN-D4": 11.48, "B2GP-PLYP-D3(BJ)": 11.35, "CCSD(T)": 11.37}, {"member": "e⁻ + SiBr2I → SiBrI⁺ + Br + 2 e⁻ (X = I)", "ωB97M-V": 11.05, "PBE0-D3(BJ)": 11.23, "r²SCAN-D4": 11.23, "B2GP-PLYP-D3(BJ)": 11.1, "CCSD(T)": 11.1}], "agreement": {"margin": 0.05, "all methods": {"on_each_member's_sign": {"agree": 6, "disagree": 0}, "on_each_pair's_order": {"agree": 14, "disagree": 0, "too_close_to_tell": 1}}, "PBE0-D3(BJ) against ωB97M-V": {"on_each_member's_sign": {"agree": 6, "disagree": 0}, "on_each_pair's_order": {"agree": 15, "disagree": 0}, "mean_difference": 0.21, "mean_absolute_difference_as_percent_of_the_mean_size": 1.9, "mean_absolute_difference_in_changes_between_members_as_percent_of_their_mean_size": 6.3}, "r²SCAN-D4 against ωB97M-V": {"on_each_member's_sign": {"agree": 6, "disagree": 0}, "on_each_pair's_order": {"agree": 14, "disagree": 0, "too_close_to_tell": 1}, "mean_difference": 0.235, "mean_absolute_difference_as_percent_of_the_mean_size": 2.1, "mean_absolute_difference_in_changes_between_members_as_percent_of_their_mean_size": 12.7}, "B2GP-PLYP-D3(BJ) against ωB97M-V": {"on_each_member's_sign": {"agree": 6, "disagree": 0}, "on_each_pair's_order": {"agree": 14, "disagree": 0, "too_close_to_tell": 1}, "mean_difference": 0.0817, "mean_absolute_difference_as_percent_of_the_mean_size": 0.7, "mean_absolute_difference_in_changes_between_members_as_percent_of_their_mean_size": 5.3}, "CCSD(T) against ωB97M-V": {"on_each_member's_sign": {"agree": 6, "disagree": 0}, "on_each_pair's_order": {"agree": 14, "disagree": 0, "too_close_to_tell": 1}, "mean_difference": 0.107, "mean_absolute_difference_as_percent_of_the_mean_size": 0.9, "mean_absolute_difference_in_changes_between_members_as_percent_of_their_mean_size": 10.3}}}, {"quantity": "the threshold at 0 K of dissociative attachment, with the electron on what remains, in eV", "methods_and_checks": ["A threshold is the least energy that an electron has to bring for the parts at rest, with no barrier or resonance calculated, and a negative one means that the step gives out energy. Single points in PySCF, in a triple-zeta basis with diffuse functions (quadruple zeta for CCSD(T)), on ωB97X-D3(BJ) structures, with a shared spin–orbit shift and, unless the value is vertical, zero-point energy. A member may never have been made. Each ion has the lowest form that any start reached. Other isomers weren't searched for, and may lie lower. Thresholds of attachment aren't checked against measurements."], "members": [{"member": "e⁻ + SiHBr2 → SiHBr⁻ + Br (X = H)", "ωB97M-V": 1.27, "PBE0-D3(BJ)": 1.43, "r²SCAN-D4": 1.5, "B2GP-PLYP-D3(BJ)": 1.42, "CCSD(T)": 1.27}, {"member": "e⁻ + SiMeBr2 → SiMeBr⁻ + Br (X = Me)", "ωB97M-V": 1.6, "PBE0-D3(BJ)": 1.77, "r²SCAN-D4": 1.84, "B2GP-PLYP-D3(BJ)": 1.73, "CCSD(T)": 1.59}, {"member": "e⁻ + SiFBr2 → SiFBr⁻ + Br (X = F)", "ωB97M-V": 1.03, "PBE0-D3(BJ)": 1.21, "r²SCAN-D4": 1.33, "B2GP-PLYP-D3(BJ)": 1.18, "CCSD(T)": 1.09}, {"member": "e⁻ + SiClBr2 → SiClBr⁻ + Br (X = Cl)", "ωB97M-V": 0.75, "PBE0-D3(BJ)": 0.92, "r²SCAN-D4": 1.01, "B2GP-PLYP-D3(BJ)": 0.88, "CCSD(T)": 0.77}, {"member": "e⁻ + SiBr3 → SiBr2⁻ + Br (X = Br)", "ωB97M-V": 0.65, "PBE0-D3(BJ)": 0.81, "r²SCAN-D4": 0.9, "B2GP-PLYP-D3(BJ)": 0.78, "CCSD(T)": 0.65}, {"member": "e⁻ + SiBr2I → SiBrI⁻ + Br (X = I)", "ωB97M-V": 0.52, "PBE0-D3(BJ)": 0.7, "r²SCAN-D4": 0.77, "B2GP-PLYP-D3(BJ)": 0.67, "CCSD(T)": 0.53}], "agreement": {"margin": 0.05, "all methods": {"on_each_member's_sign": {"agree": 6, "disagree": 0}, "on_each_pair's_order": {"agree": 15, "disagree": 0}}, "PBE0-D3(BJ) against ωB97M-V": {"on_each_member's_sign": {"agree": 6, "disagree": 0}, "on_each_pair's_order": {"agree": 15, "disagree": 0}, "mean_difference": 0.17, "mean_absolute_difference_as_percent_of_the_mean_size": 17.5, "mean_absolute_difference_in_changes_between_members_as_percent_of_their_mean_size": 2.1}, "r²SCAN-D4 against ωB97M-V": {"on_each_member's_sign": {"agree": 6, "disagree": 0}, "on_each_pair's_order": {"agree": 15, "disagree": 0}, "mean_difference": 0.255, "mean_absolute_difference_as_percent_of_the_mean_size": 26.3, "mean_absolute_difference_in_changes_between_members_as_percent_of_their_mean_size": 5.4}, "B2GP-PLYP-D3(BJ) against ωB97M-V": {"on_each_member's_sign": {"agree": 6, "disagree": 0}, "on_each_pair's_order": {"agree": 15, "disagree": 0}, "mean_difference": 0.14, "mean_absolute_difference_as_percent_of_the_mean_size": 14.4, "mean_absolute_difference_in_changes_between_members_as_percent_of_their_mean_size": 2.4}, "CCSD(T) against ωB97M-V": {"on_each_member's_sign": {"agree": 6, "disagree": 0}, "on_each_pair's_order": {"agree": 15, "disagree": 0}, "mean_difference": 0.0133, "mean_absolute_difference_as_percent_of_the_mean_size": 1.7, "mean_absolute_difference_in_changes_between_members_as_percent_of_their_mean_size": 5.6}}}]}